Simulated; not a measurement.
{"material": "amorphous Hf₄₄Al₃₀Ta₂₆ oxide", "family": "amorphous high-κ oxides", "design": {"base": "Hf", "second": "Al", "second_percent": 30, "third": "Ta", "third_percent": 26, "fourth": null, "fourth_percent": 0, "nitrogen": 0}, "nominal_atomic_percent": {"Al": 10.07, "Hf": 14.77, "O": 66.44, "Ta": 8.72}, "method": "One cell of this glass, which learned potentials quenched from the melt and DFT then relaxed. One cell's values scatter about the glass's. Springs kept the hot anions from pairing. So fast a quench leaves more disorder than a real glass has, and the composition may really crystallise or unmix. VASP then calculated the cells in r²SCAN+rVV10 at one k-point, without spin. A cell counts as relaxed if no force is over 0.15 eV/Å. A learned potential proposes how the ions follow a strain or a field, and directions in which it slides are pinned. That can leave one cell's modulus a fifth too high. The moduli are Voigt's averages, an upper bound. Neighbours are counted within 1.32 times the cation's usual distance to its three nearest anions, and their means are over the cations. The mean bond length averages each kind of bond's median. The formation energy is from the elements' crystals and molecules, whose runs had their own cutoff and k-meshes, with no correction. The electrons' responses are plain r²SCAN's. The spectrum is of independent electrons on a finer mesh, with the empty bands raised by HSE06's shift. Tauc's line is fitted where α is 30,000 to 200,000 per cm, and no gap is given where it ends well below the cells' lowest transitions. The index is at 633 nm, from ε∞ in a finite field, with that spectrum's dispersion.", "check_against_measurements": {"summary": "Against measurements on dense films and bulk glasses of oxides and oxynitrides, this method's mean error, and its root-mean-square error in a change, were: density 1% low and 5% (45 cases); Young's modulus 18% low and 21% (29 cases); index 1% high and 3% (34 cases); dielectric constant κ 3% low and 37% (76 cases); Tauc gap 13% low and 23% (31 cases, and 1 with no value). Over amorphous materials of all sorts, they were 1% high and 2% for 50 bond lengths, and 1% high and 13% for 53 coordination numbers. No formation energy or thermal conductivity was compared.", "properties": {"density": {"bar": "met", "least_change_taken_as_resolved": "12%"}, "Young's modulus": {"bar": "missed, with an error in a change of 21% (23% among films), against a bar of 11% and 64% for predicting no change", "least_change_taken_as_resolved": "26%"}, "refractive index": {"bar": "missed, with an error in a change of 4.1% among films, against a bar of 3.5% and 19% for predicting no change", "least_change_taken_as_resolved": "7%"}, "dielectric constant κ": {"bar": "missed, with an error in a change of 37% (45% among films), against a bar of 15% and 90% for predicting no change", "least_change_taken_as_resolved": "57%"}, "Tauc gap": {"bar": "missed, with an error in a change of 23%, against a bar of 9% and 39% for predicting no change", "least_change_taken_as_resolved": "26%"}, "mean bond length": {"bar": "missed, with an error in a change of 2.7% among films, against a bar of 2% and 22% for predicting no change", "least_change_taken_as_resolved": "4%"}, "mean coordination number": {"bar": "missed, with an error in a change of 13% (15% among films), against a bar of 10% and 69% for predicting no change", "least_change_taken_as_resolved": "17%"}}}, "atoms_in_the_cell": {"Al": 10, "Hf": 15, "O": 65, "Ta": 8}, "density_g_per_cm3": 7.756, "youngs_modulus_gpa": 148.334, "mean_coordination": 5.758, "mean_bond_length_angstrom": 2.007, "formation_energy_ev_per_atom": -3.392, "static_dielectric_constant": 15.232, "refractive_index": 2.026, "tauc_gap_ev": 4.946, "bulk_modulus_gpa": 117.562, "shear_modulus_gpa": 57.507, "electronic_dielectric_constant": 3.984, "hse06_gap_between_levels_at_gamma_ev": 4.917, "failures": [], "structure_from_the_learned_potential": {"cubic_cell_side_angstrom": 10.544, "positions_angstrom": {"Al": [[1.813, 6.717, 0.446], [6.666, 8.513, 8.732], [10.119, 9.856, 8.328], [2.529, 4.042, 2.253], [1.759, 1.644, 0.952], [1.534, 5.56, 8.391], [2.483, 6.573, 5.419], [8.808, 7.583, 6.249], [6.042, 0.124, 0.232], [4.347, 6.723, 7.235]], "Hf": [[8.613, 4.4, 7.187], [3.308, 3.539, 9.938], [1.156, 2.105, 7.945], [0.647, 9.552, 5.631], [5.348, 3.04, 7.193], [5.85, 5.435, 9.506], [0.109, 6.977, 3.408], [8.104, 1.33, 6.063], [9.717, 3.757, 1.434], [2.855, 2.015, 5.046], [4.518, 6.329, 1.92], [2.815, 9.688, 3.346], [0.116, 3.832, 4.572], [9.561, 0.622, 3.256], [5.85, 1.066, 3.56]], "O": [[8.644, 0.248, 7.623], [8.932, 5.85, 5.926], [3.713, 1.029, 3.408], [7.096, 7.884, 5.612], [2.18, 3.824, 8.146], [4.356, 0.0, 10.518], [1.186, 2.623, 5.956], [9.233, 8.123, 0.059], [4.014, 8.053, 2.997], [9.352, 5.431, 0.386], [4.862, 5.095, 7.74], [5.119, 3.229, 9.192], [6.22, 3.057, 3.553], [4.301, 6.228, 5.293], [4.431, 8.294, 6.27], [3.242, 7.837, 0.181], [5.114, 9.873, 4.684], [0.804, 7.924, 1.641], [7.722, 0.621, 4.171], [10.183, 8.516, 7.138], [7.751, 5.185, 8.914], [0.721, 6.926, 9.547], [1.038, 3.446, 1.036], [0.958, 9.437, 9.672], [6.579, 4.356, 5.996], [2.423, 5.37, 9.931], [9.863, 2.715, 8.34], [4.073, 4.649, 3.038], [10.136, 5.041, 3.008], [1.893, 8.049, 4.594], [2.154, 10.274, 1.252], [2.596, 10.451, 5.355], [10.274, 5.344, 8.081], [6.674, 1.112, 9.537], [6.354, 0.704, 1.791], [9.47, 0.101, 9.862], [1.824, 3.135, 3.621], [1.145, 5.607, 4.857], [7.414, 2.645, 7.682], [3.717, 1.547, 7.045], [4.179, 3.485, 5.442], [8.933, 9.713, 1.927], [6.0, 6.202, 3.477], [9.897, 0.508, 5.256], [0.791, 10.062, 3.455], [0.831, 0.19, 7.407], [2.322, 5.842, 1.925], [6.788, 9.105, 10.415], [8.515, 2.672, 0.273], [6.557, 8.651, 2.941], [6.386, 6.698, 0.782], [9.625, 2.616, 3.17], [8.801, 7.086, 2.52], [9.099, 3.085, 5.699], [0.114, 0.989, 1.401], [4.603, 4.932, 0.445], [8.136, 7.655, 8.196], [2.096, 1.654, 9.724], [9.789, 8.161, 4.767], [5.385, 7.27, 8.665], [2.52, 6.534, 7.212], [5.956, 1.331, 5.97], [6.027, 9.807, 7.707], [3.365, 9.614, 8.132], [3.241, 2.684, 1.258]], "Ta": [[8.391, 1.629, 9.272], [5.505, 4.535, 4.412], [0.04, 9.615, 0.847], [2.955, 9.535, 9.957], [9.379, 6.544, 9.456], [4.579, 10.257, 6.684], [7.623, 8.065, 1.541], [5.587, 7.925, 4.579]]}}, "structure_relaxed_by_dft": {"cubic_cell_side_angstrom": 10.518, "positions_angstrom": {"Al": [[1.789, 6.706, 0.446], [6.661, 8.498, 8.686], [10.096, 9.816, 8.325], [2.507, 4.038, 2.257], [1.757, 1.642, 0.965], [1.529, 5.55, 8.369], [2.49, 6.568, 5.401], [8.815, 7.529, 6.206], [6.047, 0.124, 0.231], [4.343, 6.72, 7.219]], "Hf": [[8.57, 4.373, 7.157], [3.297, 3.537, 9.921], [1.161, 2.093, 7.927], [0.645, 9.536, 5.628], [5.321, 3.045, 7.183], [5.832, 5.416, 9.49], [0.137, 6.949, 3.395], [8.071, 1.294, 6.06], [9.686, 3.744, 1.442], [2.83, 2.031, 5.028], [4.491, 6.326, 1.904], [2.801, 9.663, 3.339], [0.078, 3.839, 4.583], [9.517, 0.621, 3.256], [5.827, 1.073, 3.529]], "O": [[8.625, 0.222, 7.623], [8.975, 5.789, 5.85], [3.701, 1.037, 3.398], [7.099, 7.83, 5.589], [2.181, 3.813, 8.127], [4.358, 10.496, 0.036], [1.161, 2.622, 5.948], [9.225, 8.098, 0.049], [4.008, 8.038, 2.991], [9.34, 5.412, 0.38], [4.826, 5.085, 7.73], [5.126, 3.236, 9.183], [6.225, 3.056, 3.545], [4.31, 6.221, 5.281], [4.419, 8.284, 6.242], [3.241, 7.803, 0.197], [5.104, 9.859, 4.662], [0.812, 7.902, 1.629], [7.685, 0.609, 4.168], [10.166, 8.475, 7.129], [7.731, 5.161, 8.885], [0.729, 6.923, 9.493], [1.033, 3.426, 1.034], [0.966, 9.416, 9.657], [6.567, 4.365, 6.0], [2.383, 5.345, 9.926], [9.837, 2.709, 8.32], [4.056, 4.649, 3.03], [10.114, 5.029, 2.991], [1.901, 8.04, 4.574], [2.14, 10.247, 1.263], [2.587, 10.434, 5.347], [10.251, 5.32, 8.043], [6.633, 1.107, 9.49], [6.39, 0.728, 1.773], [9.45, 0.105, 9.855], [1.796, 3.135, 3.617], [1.168, 5.598, 4.826], [7.387, 2.619, 7.655], [3.676, 1.567, 7.034], [4.162, 3.491, 5.424], [8.896, 9.695, 1.914], [5.989, 6.188, 3.45], [9.86, 0.502, 5.251], [0.78, 10.041, 3.445], [0.827, 0.179, 7.396], [2.287, 5.834, 1.937], [6.792, 9.084, 10.372], [8.475, 2.657, 0.289], [6.534, 8.637, 2.921], [6.374, 6.668, 0.774], [9.593, 2.614, 3.183], [8.796, 7.08, 2.527], [9.05, 3.047, 5.693], [0.109, 0.996, 1.414], [4.558, 4.933, 0.435], [8.116, 7.612, 8.158], [2.098, 1.624, 9.71], [9.784, 8.147, 4.754], [5.378, 7.258, 8.638], [2.519, 6.523, 7.191], [5.904, 1.331, 5.954], [6.029, 9.779, 7.652], [3.38, 9.603, 8.124], [3.24, 2.684, 1.268]], "Ta": [[8.363, 1.626, 9.252], [5.494, 4.533, 4.399], [0.039, 9.6, 0.857], [2.957, 9.513, 9.943], [9.36, 6.518, 9.413], [4.569, 10.257, 6.644], [7.616, 8.041, 1.529], [5.578, 7.905, 4.56]]}}, "run_times": ["melt and quench on the learned potential PET-MAD-S 1.6 (with VASP's single points, to correct its pressure), 6 runs (96 to 104 atoms): 3,065 to 10,351 s each on 4 vCPUs (AMD EPYC, Intel Xeon).", "r²SCAN+rVV10 relaxation in VASP, 6 runs (96 to 104 atoms): 312 to 740 s each on 16 vCPUs (AMD EPYC, Intel Xeon).", "r²SCAN response to a field in VASP, 4 runs (96 to 104 atoms): 1,265 to 1,952 s each on 16 vCPUs (AMD EPYC).", "r²SCAN+rVV10 force constants in VASP, 4 runs (96 to 104 atoms): 544 to 1,479 s each on 16 vCPUs (AMD EPYC).", "r²SCAN+rVV10 elastic constants in VASP, 5 runs (96 to 104 atoms): 825 to 1,589 s each on 16 vCPUs (AMD EPYC, Intel Xeon).", "HSE06 levels in VASP, 4 runs (96 to 104 atoms): 156 to 226 s each on 16 vCPUs (AMD EPYC, Intel Xeon).", "r²SCAN optical spectrum in VASP, 4 runs (96 to 104 atoms): 437 to 869 s each on 16 vCPUs (AMD EPYC).", "r²SCAN+rVV10 elastic constants in VASP, with no result: 1,904 s on 16 vCPUs (AMD EPYC)."]}